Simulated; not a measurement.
{"formula": "SrSO4", "space_group": "Pnma", "property": "point defect", "of": {"defect": "Na on Sr's site"}, "method": {"name": "r²SCAN supercell at one k-point, searched from several starting structures in PBEsol, corrected for its size, and set against HSE06's band edges", "program": "VASP 6.6.1, with our DFT code for the band edges and the permittivity, and pydefect 0.10.1 for the correction", "known_error": "Twenty-four acceptors' levels were 0.26 eV from measured ones on average, and mostly too deep; formation energies were 0.5 eV off for Schottky and Frenkel pairs, nearly all in halides, and a like calculation of neutral oxygen vacancies was 0.8 eV off."}, "notes": ["Charges from +1 to −1 were calculated, in a supercell of 96 atoms whose images lie 10.8 Å apart. There, at one mean-value k-point, away from Γ, VASP relaxed eight defect structures with PBEsol, and then, with r²SCAN, the best at each charge that the defect held. A relaxation stops, often at its first step in the second functional, once it is predicted to gain under 4 meV more in the first or 8 meV in the second, and that gain is counted. One that runs out of steps may have up to 50 meV left. The size correction (after Kumagai and Oba) uses a static permittivity of 8 to 38 by axis.", "The remaining notes are on the crystal's structure and ground state.", "The gap in r²SCAN is typically 20 to 30% too narrow, by our tests."], "caution": "Some of these results are doubtful; see the notes after them.", "structure": {"cell": {"a": 8.361, "b": 5.353, "c": 6.883}, "sites": [["Sr", "4c", 0.1838, 0.25, 0.1572], ["S", "4c", 0.0629, 0.25, 0.6842], ["O", "4c", 0.1952, 0.25, 0.542], ["O", "4c", 0.4057, 0.25, 0.9095], ["O", "8d", 0.0781, 0.0249, 0.8104]], "relaxed_in": "r²SCAN", "starting_structure": "a measured one from the Crystallography Open Database"}, "values": {"host_band_gap_eV": 8.09, "stable_charges": [0, -1], "transition_levels": [{"charges": "0/-1", "above_valence_band_eV": 0.14, "below_conduction_band_eV": 7.95, "kind": "probably a shallow acceptor"}], "formation_energy_with_fermi_level_at_valence_band_top_eV": {"0": 2.69, "-1": 2.83}, "formation_energy_with_fermi_level_in_mid_gap_eV": -1.21, "growth_for_these_energies": {"favours_the_defect": "most", "chemical_potentials_from_elements_at_0_K_eV": {"Na": -3.62, "Sr": -7.99}, "in_equilibrium_with": ["O₂ gas at 1000 K and 1 bar", "solid Na₂S₂O₇ from the Materials Project"]}, "unpaired_electrons": {"0": 1, "-1": 0}}, "ground_state": {"method": "r²SCAN", "program": "our DFT code", "energy_above_hull_meV_per_atom": 0, "magnetic_order": "none"}, "notes_on_the_results": {"notes": ["Aligned by the mean electrostatic potential, HSE06's valence-band top lies 0.84 eV below r²SCAN's, and its conduction-band bottom 0.30 eV above r²SCAN's, whose gap is 6.96 eV with the supercell's settings. Unless it is said below, a deep level stays put while those edges move, so its depth changes by that edge's shift.", "At a charge of 0 the hole has a wide orbital made of the band's own states, so that hole's energy is counted from the valence-band top, and moves with it from r²SCAN to HSE06.", "At a charge of −1, it has 10 O at 2.50 to 3.09 Å, where Sr had 10 O at 2.52 to 2.97 Å. At a charge of 0, with one unpaired electron, it has 10 O at 2.52 to 3.09 Å, where Sr had 10 O at 2.52 to 2.97 Å.", "Not every starting structure settled in the search for a distortion that traps a hole at a charge of −1, so a lower state at a charge of 0 may have been missed.", "These further numbers aren't settled. At a charge of 0 the search for a trapped hole found one that is bound by 1.54 eV, but without the hole that structure relaxes in PBEsol to 0.10 eV below the counted one at −1. The distortion that traps the hole costs 1.57 eV, so that its light would peak at 4.98 eV.", "O₂ is taken as no richer than at 1000 K and 1 bar, and all else is at 0 K. With the Fermi level less than 5.26 eV below the conduction-band bottom its energy is below zero, so it would form until it had pushed the Fermi level back.", "The level (0/−1) is probably shallow, since nearly all of its depth is the correction for the cell's size. Only the nearest neighbours are listed, so longer bonds may be left out. HSE06 often makes so wide a gap too narrow, by a few tenths of an eV or, in the widest, by over 2 eV, so levels may lie further from one edge or both than is given, and one just inside the true gap may be missed. The edges' error also passes into the formation energies of charged states, and of those with a shallow or localised carrier.", "Another form of this crystal is 2 meV per atom lower, so this one may be unstable to a distortion that this supercell can't hold."]}, "run_times": {"this_property": ["Our DFT code, r²SCAN single point (24 atoms, 36 k-points): 10 s on 4 vCPUs (AMD EPYC).", "Our DFT code, HSE06 single point with band energies (24 atoms, 24 k-points, bands at 3 k-points): 70 s on 16 vCPUs (AMD EPYC).", "Our DFT code, r²SCAN single point with band energies (24 atoms, 90 k-points, bands at 4 k-points): 19 s on 4 vCPUs (AMD EPYC).", "Our DFT code, r²SCAN DFPT Γ-point phonons, permittivity and Born charges with their ground state (24 atoms, 36 k-points, further k-points of its own for the field's response): 47 s on 16 vCPUs (AMD EPYC).", "pydefect, finite-size charge corrections, 19 runs: 3 to 5 s each on 4 vCPUs (AMD EPYC), summing to 63 s.", "Its runs, timed or not, include those on the perfect crystal, and any on an element, but not those behind its hull of competing phases."]}}